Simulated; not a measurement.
{"formula": "Bi2GaSe4Cl", "space_group": "C2/m", "property": "electric field gradients and quadrupole couplings", "method": {"name": "r²SCAN+rVV10", "program": "dft", "known_error": "In our tests on 74 crystals, 83 quadrupole couplings of various elements lay typically 10% from the measured ones, and within 25% four times in five, though small ones can be far off."}, "notes": ["The gradients are for atoms at rest. Vzz is the tensor's principal value of largest size. A coupling is the size of eQVzz/h, for the isotope's tabulated quadrupole moment Q (Stone, IAEA, INDC(NDS)-0833, 2021, and for Bi arXiv:2503.19488). A site's number counts its element's sites in the structure's order. The gradients are calculated with harder PAW data than usual, which can change the gradients at elements other than Bi by about a tenth.", "Spin–orbit coupling is left out, which can move the gradients at and beside Bi. In our tests it moved some heavy elements' by next to nothing, and Bi's in Bi₂Se₃ by over half.", "The remaining notes are on the crystal's structure and ground state.", "Without spin–orbit coupling, the gap in r²SCAN+rVV10 of a compound of Pb, Bi or Po can be far wider than the real one, as it is in PbTe and Bi₂Te₃.", "With spin–orbit coupling a gap in r²SCAN+rVV10 is usually too narrow, so it needn't be nearer the real one than the gap without."], "caution": "Some of these results are doubtful; see the notes after them.", "structure": {"cell": {"a": 12.611, "b": 3.962, "c": 9.126, "beta": 118.12}, "sites": [["Bi", "4i", 0.1993, 0, 0.7368], ["Ga", "2a", 0, 0, 0], ["Se", "4i", 0.1588, 0, 0.3019], ["Se", "4i", 0.3851, 0, 0.0618], ["Cl", "2d", 0, 0.5, 0.5]], "relaxed_in": "r²SCAN+rVV10", "starting_structure": "a calculated one from the Open Quantum Materials Database"}, "values": {"sites": {"Bi": {"Vzz_1e21_V_per_m2": -17.2, "asymmetry": 0.34, "Vzz_axis": "at 46° to its shortest bond (to Se)", "isotope": "209Bi", "quadrupole_coupling_size_MHz": 175, "highest_NQR_line_MHz": 28.9}, "Ga": {"Vzz_1e21_V_per_m2": -5.72, "asymmetry": 0.24, "isotope": "69Ga", "quadrupole_coupling_size_MHz": 23.6, "highest_NQR_line_MHz": 11.9}, "Se1": {"Vzz_1e21_V_per_m2": -8.66, "asymmetry": 0.61}, "Se2": {"Vzz_1e21_V_per_m2": 5.09, "asymmetry": 1.0}, "Cl": {"Vzz_1e21_V_per_m2": -7.31, "asymmetry": 0.42, "isotope": "35Cl", "quadrupole_coupling_size_MHz": 14.4, "highest_NQR_line_MHz": 7.43}}}, "ground_state": {"method": "r²SCAN+rVV10", "program": "dft", "energy_above_hull_meV_per_atom": 49, "magnetic_order": "none"}, "notes_on_the_results": {"notes": ["By Löwdin's projections, Bi's p orbital along the axis of Vzz holds 0.78 electrons, and the two across it 0.73 each on average. These counts move charge from anions to cations, so they compare only between sites with like neighbours, and to about 0.03 electron. In our tests an imbalance of under 0.2 electron followed the gradient poorly.", "Where the asymmetry is near 1, Vzz's sign and axis say little."]}, "run_times": {"this_property": ["r²SCAN+rVV10 single point with electric field gradients (8 atoms, 200 k-points, 800 eV cutoff): 83 s on 4 vCPUs (Intel Xeon).", "r²SCAN+rVV10 single point (8 atoms, 200 k-points): 26 s on 4 vCPUs (Intel Xeon).", "Together these used 7.3 vCPU-minutes."]}}